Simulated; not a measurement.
{"material": "Er on β-Ga₂O₃(001)", "family": "contacts to zinc oxide and gallium oxide", "design": {"semiconductor": "beta-Ga2O3", "face": "(001)", "contact": "Er"}, "name": "Er on β-Ga₂O₃(001)", "semiconductor": "beta-Ga2O3", "semiconductor_face": "(001)", "contact": "Er", "contact_structure": "hcp", "contact_space_group": "P6_3/mmc", "spin": "none, so any magnetic order is left out", "terminating_element": null, "segregated_element": null, "method": "Periodic cells of alternating semiconductor and contact, each with two interfaces and its own orientation of the contact, which takes the strain. The learned potential PET-MAD chose each cell's endings and arrangement. Our DFT code then relaxed all but the semiconductor's middle in r²SCAN (PAW, 480 eV). A barrier joins r²SCAN's Fermi level to the bulk's HSE06 band edges through the electrostatic potential in that middle. It and the interface energy are means of the cell's two interfaces. The interface energy is against the bulk semiconductor and the strained contact, whose strain energy is the learned potential's, at the chemical potentials given, which are in the middle of any range that is left free, and against the pure element for any added atoms. That with no reservoir has each cell at the potentials that favour it least, of those that the two crystals allow. A relaxation has settled once its forces are under 0.12 eV/Å and the next step promises under 0.03 eV, or once they are under 0.35 eV/Å and two steps have gained under 0.03 eV.", "check_against_measurements": {"summary": "This method failed its comparison with measurements on such contacts. Against published electron barriers of 28 contacts on ZnO and β-Ga₂O₃, it was 0.57 eV off (root mean square), and 0.28 eV too low on average. The difference between two contacts was 0.75 eV off, which is worse than the 0.25 eV of predicting none, as it makes barriers vary with the metal far more than measured ones do. Compounds and interface energies are unchecked. That comparison came before the search was made to favour stoichiometric faces, and a rerun of most of its cases was still worse than predicting none. The calculated gaps of ZnO and β-Ga₂O₃ are only 2.50 and 4.19 eV, against a measured 3.35 (as quoted in Allen's thesis, University of Canterbury, 2008) and 4.88 (as quoted by Mock et al., Physical Review B 96, 245205, 2017), so hole barriers are probably too low. So these values are this method's, and aren't known to be a real contact's.", "properties": {}}, "known_limit": "Where our DFT code holds a lanthanide's 4f shell in the core, it uses pslibrary's PAW files with an added f projector. That projector was set by agreement with VASP, so a repeat in VASP isn't wholly independent.", "notes": ["the 4f electrons of Er are held in the core, as for a trivalent atom", "every interface is clean and at 0 K; the search lets the outer 3 to 4 Å of each crystal mix, which for a reactive metal can take up most or all of the contact, as that may be only 11 Å thick", "the search is short and can miss the lowest arrangement, and the barriers have no image lowering or band bending", "the k-mesh is shifted to leave out the zone's centre, so states at a band's very edge aren't sampled; a negative barrier means that the Fermi level lies in the band, and its size is rough", "the learned potential was given Y in place of Er", "in choosing the cells, any more or less O than a stoichiometric face has was priced at whichever end of the semiconductor's range of chemical potentials favours it least"], "caution": "Some of these results are doubtful; see the notes after them.", "electron_barrier_eV": -0.07, "hole_barrier_eV": 4.25, "hse06_band_gap_eV": 4.19, "interface_energy_J_per_m2": -6.68, "interface_energy_with_no_reservoir_J_per_m2": -4.75, "values_are": "means over the cells", "cells_without_a_result": 0, "barrier_standard_error_eV": 0.63, "barrier_standard_error_is": "from the difference between a cell's two interfaces", "chemical_potentials_against_the_elements_eV": {"Ga": -2.61, "O": -1.74, "Er": 0.0}, "cells": [{"contact_face": "(0001)", "contact_strains_percent": [6.0, -5.2], "area_angstrom2": 55.9, "formula": "Er27Ga48O80", "electron_barrier_eV": -0.05, "hole_barrier_eV": 4.23, "interface_energy_J_per_m2": -6.8, "rough_electron_barriers_at_the_semiconductors_upper_and_lower_faces_from_the_field_in_its_middle_eV": [1.21, -1.3], "k_mesh": [4, 4, 1], "largest_force_eV_per_angstrom": 0.074, "relaxation_settled": true, "thickest_mixed_layer_angstrom": 4.7, "contact_atoms": 27, "contact_atoms_over_3.6_angstrom_from_the_semiconductors": 4, "structure_from_the_learned_potential": {"lattice_angstrom": [[-1.519, 6.128, 0.0], [-9.115, 0.0, 0.0], [1.589, -0.91, 39.718]], "species": ["Er", "Er", "Er", "Er", "Er", "O", "Ga", "Er", "Er", "O", "Er", "Er", "O", "Er", "O", "O", "O", "O", "Er", "Ga", "O", "O", "O", "Ga", "Ga", "Ga", "Ga", "O", "O", "O", "O", "O", "O", "Ga", "Ga", "Ga", "O", "O", "O", "Ga", "Ga", "Ga", "O", "O", "O", "O", "O", "O", "Ga", "Ga", "Ga", "O", "O", "O", "Ga", "Ga", "Ga", "O", "O", "O", "O", "O", "O", "Ga", "Ga", "Ga", "O", "O", "O", "Ga", "Ga", "Ga", "O", "O", "O", "O", "O", "O", "Ga", "Ga", "Ga", "O", "O", "O", "Ga", "Ga", "Ga", "O", "O", "O", "O", "O", "O", "Ga", "Ga", "Ga", "O", "O", "O", "Ga", "Ga", "Ga", "O", "O", "O", "O", "O", "O", "Ga", "Ga", "Ga", "O", "O", "O", "Ga", "Ga", "Ga", "O", "O", "O", "O", "O", "O", "Ga", "Ga", "Ga", "Ga", "O", "O", "Ga", "Ga", "Er", "Er", "O", "Er", "O", "Er", "O", "O", "O", "O", "Er", "Er", "Er", "O", "O", "Er", "Er", "Er", "Er", "Er", "Er", "Er", "Er", "Er"], "cartesian_positions_angstrom": [[-5.445, 5.248, -16.879], [-8.708, 4.962, -16.919], [-6.447, 2.091, -16.638], [-2.744, 3.217, -16.182], [-1.074, 0.382, -15.636], [-7.029, 3.941, -15.519], [-4.295, 1.133, -14.646], [-8.72, 3.114, -14.146], [-5.36, 4.203, -13.759], [-7.031, 3.147, -12.693], [-1.966, 5.267, -12.473], [-2.471, 1.934, -12.375], [-0.82, 3.44, -12.311], [-6.277, 1.052, -12.361], [-3.923, 3.781, -12.048], [-9.303, 5.992, -10.972], [-1.646, 0.209, -10.923], [-6.393, 6.03, -10.836], [-8.08, 3.826, -10.796], [-4.634, 3.338, -10.358], [-6.171, 2.274, -10.308], [-3.165, 2.168, -10.092], [-9.282, 2.272, -9.895], [-3.232, 0.223, -9.77], [-9.158, 0.405, -9.631], [-6.094, 0.519, -9.376], [-1.721, 2.834, -9.118], [-4.593, 4.608, -8.991], [-1.613, 4.673, -8.868], [-7.69, 4.735, -8.786], [-1.563, 0.657, -8.201], [-7.655, 0.656, -8.209], [-4.538, 0.605, -8.19], [-6.134, 4.801, -7.483], [-9.117, 4.892, -7.408], [-3.043, 4.917, -7.443], [-2.917, 2.887, -7.369], [-6.061, 2.88, -7.32], [-9.207, 2.926, -7.183], [-7.619, 1.999, -6.858], [-4.521, 1.961, -6.868], [-1.486, 1.798, -6.696], [-1.537, 5.25, -6.29], [-7.595, 5.188, -6.274], [-4.572, 5.1, -6.343], [-7.604, 1.523, -5.103], [-4.525, 1.531, -5.113], [-1.532, 1.386, -4.992], [-1.519, 4.751, -4.484], [-7.596, 4.751, -4.484], [-4.557, 4.751, -4.484], [-9.115, 3.757, -4.196], [-6.076, 3.757, -4.196], [-3.038, 3.757, -4.196], [-9.115, 1.848, -3.866], [-6.076, 1.848, -3.866], [-3.038, 1.848, -3.866], [-1.519, 6.085, -3.178], [-7.596, 6.085, -3.178], [-4.557, 6.085, -3.178], [-7.596, 2.013, -2.462], [-4.557, 2.013, -2.462], [-1.519, 2.013, -2.462], [-7.596, 0.123, -1.775], [-4.557, 0.123, -1.775], [-1.519, 0.123, -1.775], [-9.115, 4.341, -1.445], [-6.076, 4.341, -1.445], [-3.038, 4.341, -1.445], [-7.596, 3.348, -1.156], [-4.557, 3.348, -1.156], [-1.519, 3.348, -1.156], [-9.115, 0.476, -0.616], [-6.076, 0.476, -0.616], [-3.038, 0.476, -0.616], [-7.596, 2.88, 0.616], [-4.557, 2.88, 0.616], [-1.519, 2.88, 0.616], [-9.115, 0.008, 1.156], [-6.076, 0.008, 1.156], [-3.038, 0.008, 1.156], [-9.115, 5.143, 1.445], [-6.076, 5.143, 1.445], [-3.038, 5.143, 1.445], [-9.115, 3.233, 1.775], [-6.076, 3.233, 1.775], [-3.038, 3.233, 1.775], [-9.115, 1.343, 2.462], [-6.076, 1.343, 2.462], [-3.038, 1.343, 2.462], [-7.596, 3.399, 3.178], [-4.557, 3.399, 3.178], [-1.519, 3.399, 3.178], [-7.596, 1.509, 3.866], [-4.557, 1.509, 3.866], [-1.519, 1.509, 3.866], [-9.115, 5.727, 4.196], [-6.076, 5.727, 4.196], [-3.038, 5.727, 4.196], [-7.596, 4.734, 4.484], [-4.557, 4.734, 4.484], [-1.519, 4.734, 4.484], [-9.107, 1.869, 5.043], [-6.079, 1.853, 5.059], [-3.034, 1.841, 5.037], [-7.602, 4.427, 6.339], [-4.577, 4.33, 6.263], [-1.516, 4.332, 6.285], [-6.056, 1.3, 6.777], [-2.999, 1.351, 6.782], [-9.115, 1.41, 6.795], [-1.483, 0.422, 7.229], [-4.529, 0.45, 7.294], [-7.597, 0.463, 7.314], [-6.048, 4.674, 7.456], [-3.032, 4.618, 7.424], [-9.182, 4.657, 7.486], [-3.051, 2.735, 7.971], [-9.057, 2.787, 8.042], [-6.039, 2.654, 8.121], [-4.53, 4.76, 8.766], [-1.464, 4.988, 8.943], [-7.39, 4.653, 9.05], [-7.617, 2.754, 9.187], [-4.409, 2.802, 9.219], [-0.416, 0.451, 10.193], [-1.659, 3.788, 10.475], [-5.008, 1.458, 10.491], [-7.939, 1.555, 10.536], [-4.084, 4.972, 10.678], [-6.938, 5.504, 10.706], [-3.152, 1.704, 11.651], [-6.57, 1.489, 12.432], [-4.642, 2.79, 12.966], [-9.364, 4.051, 13.221], [-7.378, 3.321, 13.22], [-5.706, 4.775, 13.293], [-2.67, 0.604, 13.512], [-9.576, 6.155, 13.78], [-5.358, 0.425, 14.113], [-2.111, 3.771, 14.513], [-2.486, 6.04, 14.67], [-3.849, 2.045, 14.83], [-8.191, 6.09, 15.735], [-8.647, 3.987, 15.77], [-2.092, 1.271, 16.24], [-1.438, 3.386, 16.692], [-7.111, 3.16, 17.119], [-4.606, 5.779, 17.4], [-0.002, 0.6, 18.183], [-1.08, 4.002, 20.38], [-7.849, 1.38, 21.111], [-5.657, -0.471, 19.543], [-4.67, 3.019, 19.735], [-2.305, 0.608, 20.678]]}, "structure_relaxed_in_r2scan": {"lattice_angstrom": [[-1.519, 6.128, 0.0], [-9.115, 0.0, 0.0], [1.079, -0.99, 38.821]], "species": ["Er", "Er", "Er", "Er", "Er", "O", "Ga", "Er", "Er", "O", "Er", "Er", "O", "Er", "O", "O", "O", "O", "Er", "Ga", "O", "O", "O", "Ga", "Ga", "Ga", "Ga", "O", "O", "O", "O", "O", "O", "Ga", "Ga", "Ga", "O", "O", "O", "Ga", "Ga", "Ga", "O", "O", "O", "O", "O", "O", "Ga", "Ga", "Ga", "O", "O", "O", "Ga", "Ga", "Ga", "O", "O", "O", "O", "O", "O", "Ga", "Ga", "Ga", "O", "O", "O", "Ga", "Ga", "Ga", "O", "O", "O", "O", "O", "O", "Ga", "Ga", "Ga", "O", "O", "O", "Ga", "Ga", "Ga", "O", "O", "O", "O", "O", "O", "Ga", "Ga", "Ga", "O", "O", "O", "Ga", "Ga", "Ga", "O", "O", "O", "O", "O", "O", "Ga", "Ga", "Ga", "O", "O", "O", "Ga", "Ga", "Ga", "O", "O", "O", "O", "O", "O", "Ga", "Ga", "Ga", "Ga", "O", "O", "Ga", "Ga", "Er", "Er", "O", "Er", "O", "Er", "O", "O", "O", "O", "Er", "Er", "Er", "O", "O", "Er", "Er", "Er", "Er", "Er", "Er", "Er", "Er", "Er"], "cartesian_positions_angstrom": [[-5.921, 5.285, -16.956], [-8.758, 5.806, -15.454], [-5.965, 2.338, -16.333], [-2.82, 3.582, -15.814], [-1.366, 0.614, -15.7], [-7.303, 4.019, -15.552], [-4.236, 1.042, -14.524], [-8.685, 2.974, -14.073], [-5.483, 4.326, -13.586], [-7.025, 3.077, -12.612], [-1.898, 5.27, -12.461], [-2.436, 1.965, -12.332], [-0.846, 3.413, -12.219], [-6.3, 1.012, -12.325], [-3.927, 3.774, -12.05], [-9.269, 5.997, -10.903], [-1.618, 0.21, -10.945], [-6.396, 5.994, -10.853], [-8.1, 3.834, -10.834], [-4.646, 3.303, -10.357], [-6.167, 2.237, -10.28], [-3.156, 2.143, -10.109], [-9.246, 2.282, -9.859], [-3.242, 0.186, -9.818], [-9.153, 0.414, -9.62], [-6.116, 0.484, -9.39], [-1.717, 2.836, -9.144], [-4.598, 4.592, -8.989], [-1.614, 4.665, -8.856], [-7.697, 4.702, -8.796], [-1.544, 0.631, -8.19], [-7.654, 0.63, -8.174], [-4.548, 0.578, -8.2], [-6.133, 4.79, -7.497], [-9.109, 4.875, -7.409], [-3.047, 4.906, -7.443], [-2.92, 2.867, -7.365], [-6.055, 2.878, -7.257], [-9.186, 2.924, -7.13], [-7.611, 1.976, -6.849], [-4.516, 1.924, -6.874], [-1.48, 1.794, -6.706], [-1.536, 5.228, -6.274], [-7.588, 5.188, -6.265], [-4.573, 5.114, -6.327], [-7.6, 1.522, -5.066], [-4.531, 1.533, -5.083], [-1.529, 1.417, -4.976], [-1.519, 4.751, -4.484], [-7.596, 4.751, -4.484], [-4.557, 4.751, -4.484], [-9.115, 3.757, -4.196], [-6.076, 3.757, -4.196], [-3.038, 3.757, -4.196], [-9.115, 1.848, -3.866], [-6.076, 1.848, -3.866], [-3.038, 1.848, -3.866], [-1.519, 6.085, -3.178], [-7.596, 6.085, -3.178], [-4.557, 6.085, -3.178], [-7.596, 2.013, -2.462], [-4.557, 2.013, -2.462], [-1.519, 2.013, -2.462], [-7.596, 0.123, -1.775], [-4.557, 0.123, -1.775], [-1.519, 0.123, -1.775], [-9.115, 4.341, -1.445], [-6.076, 4.341, -1.445], [-3.038, 4.341, -1.445], [-7.596, 3.348, -1.156], [-4.557, 3.348, -1.156], [-1.519, 3.348, -1.156], [-9.115, 0.476, -0.616], [-6.076, 0.476, -0.616], [-3.038, 0.476, -0.616], [-7.596, 2.88, 0.616], [-4.557, 2.88, 0.616], [-1.519, 2.88, 0.616], [-9.115, 0.008, 1.156], [-6.076, 0.008, 1.156], [-3.038, 0.008, 1.156], [-9.115, 5.143, 1.445], [-6.076, 5.143, 1.445], [-3.038, 5.143, 1.445], [-9.115, 3.233, 1.775], [-6.076, 3.233, 1.775], [-3.038, 3.233, 1.775], [-9.115, 1.343, 2.462], [-6.076, 1.343, 2.462], [-3.038, 1.343, 2.462], [-7.596, 3.399, 3.178], [-4.557, 3.399, 3.178], [-1.519, 3.399, 3.178], [-7.596, 1.509, 3.866], [-4.557, 1.509, 3.866], [-1.519, 1.509, 3.866], [-9.115, 5.727, 4.196], [-6.076, 5.727, 4.196], [-3.038, 5.727, 4.196], [-7.596, 4.734, 4.484], [-4.557, 4.734, 4.484], [-1.519, 4.734, 4.484], [-9.099, 1.828, 5.025], [-6.077, 1.844, 5.028], [-3.042, 1.823, 5.005], [-7.57, 4.396, 6.315], [-4.569, 4.323, 6.246], [-1.492, 4.255, 6.22], [-6.067, 1.335, 6.783], [-2.998, 1.356, 6.787], [-9.099, 1.327, 6.807], [-1.499, 0.377, 7.102], [-4.546, 0.445, 7.248], [-7.562, 0.397, 7.241], [-6.008, 4.688, 7.454], [-2.971, 4.597, 7.454], [-9.173, 4.568, 7.458], [-3.107, 2.741, 7.923], [-8.999, 2.703, 8.002], [-6.095, 2.72, 8.082], [-4.48, 4.777, 8.802], [-1.479, 4.834, 8.754], [-7.58, 4.691, 9.107], [-7.633, 2.784, 9.212], [-4.442, 2.829, 9.238], [-0.692, 1.492, 11.188], [-1.584, 4.126, 10.49], [-5.455, 0.291, 11.644], [-7.773, 1.621, 10.628], [-3.894, 5.449, 10.606], [-8.396, 5.531, 10.618], [-3.56, 1.874, 11.699], [-6.911, 1.579, 12.791], [-4.968, 2.919, 13.013], [-9.601, 4.06, 13.342], [-7.581, 3.629, 13.081], [-5.94, 5.02, 12.994], [-3.08, 0.628, 13.483], [-9.668, 6.176, 14.016], [-5.566, 0.578, 14.441], [-2.462, 3.979, 14.58], [-2.715, 6.285, 14.406], [-4.126, 2.114, 14.832], [-8.452, 6.099, 15.885], [-8.879, 3.96, 15.675], [-2.367, 1.252, 16.009], [-1.659, 3.314, 16.521], [-7.443, 3.234, 17.126], [-4.602, 5.862, 17.416], [0.012, 0.848, 18.436], [-1.51, 4.028, 19.932], [-7.82, 2.184, 21.158], [-5.879, -0.49, 19.665], [-4.66, 2.613, 18.935], [-2.305, 0.684, 20.449]]}}, {"contact_face": "(0001)", "contact_strains_percent": [-2.1, -2.3], "area_angstrom2": 74.5, "formula": "Er37Ga64O106", "electron_barrier_eV": -0.08, "hole_barrier_eV": 4.27, "interface_energy_J_per_m2": -6.56, "rough_electron_barriers_at_the_semiconductors_upper_and_lower_faces_from_the_field_in_its_middle_eV": [-0.02, -0.15], "k_mesh": [4, 2, 1], "largest_force_eV_per_angstrom": 0.444, "relaxation_settled": false, "thickest_mixed_layer_angstrom": 5.5, "contact_atoms": 37, "contact_atoms_over_3.6_angstrom_from_the_semiconductors": 9, "structure_from_the_learned_potential": {"lattice_angstrom": [[6.077, 0.0, 0.0], [3.038, 12.256, 0.0], [3.62, 4.523, 39.544]], "species": ["Er", "Er", "Er", "Er", "Er", "Er", "Er", "O", "Er", "O", "Er", "O", "Er", "Er", "O", "Er", "O", "Er", "Er", "O", "O", "O", "O", "Er", "O", "Ga", "O", "Ga", "Ga", "O", "Ga", "O", "Ga", "Ga", "Ga", "Ga", "O", "O", "O", "O", "O", "O", "O", "O", "Ga", "Ga", "Ga", "Ga", "O", "O", "O", "O", "Ga", "Ga", "Ga", "Ga", "O", "O", "O", "O", "O", "O", "O", "O", "Ga", "Ga", "Ga", "Ga", "O", "O", "O", "O", "Ga", "Ga", "Ga", "Ga", "O", "O", "O", "O", "O", "O", "O", "O", "Ga", "Ga", "Ga", "Ga", "O", "O", "O", "O", "Ga", "Ga", "Ga", "Ga", "O", "O", "O", "O", "O", "O", "O", "O", "Ga", "Ga", "Ga", "Ga", "O", "O", "O", "O", "Ga", "Ga", "Ga", "Ga", "O", "O", "O", "O", "O", "O", "O", "O", "Ga", "Ga", "Ga", "Ga", "O", "O", "O", "O", "Ga", "Ga", "Ga", "Ga", "O", "O", "O", "O", "O", "O", "O", "O", "Ga", "Ga", "Ga", "Ga", "O", "O", "O", "O", "Ga", "Ga", "Ga", "Ga", "O", "O", "O", "O", "O", "O", "O", "O", "Ga", "Ga", "Ga", "Ga", "O", "O", "Ga", "O", "Er", "Ga", "O", "O", "Ga", "Ga", "O", "Er", "Er", "Er", "O", "Er", "Er", "O", "O", "Er", "Er", "O", "O", "O", "O", "Er", "Er", "Er", "Er", "Er", "Er", "Er", "Er", "Er", "Er", "Er", "Er", "Er", "Er"], "cartesian_positions_angstrom": [[4.131, 6.229, -16.666], [6.888, 11.04, -17.542], [7.101, 7.75, -16.173], [0.866, 0.661, -17.828], [4.046, 2.434, -17.336], [1.135, 4.353, -16.769], [3.972, 9.7, -16.086], [4.114, 2.289, -15.128], [4.943, 0.278, -14.773], [1.082, 4.043, -14.518], [4.977, 4.039, -14.147], [4.119, 9.277, -13.886], [2.06, 2.108, -14.098], [8.046, 9.276, -13.23], [0.3, 0.871, -13.22], [4.776, 11.228, -12.863], [3.385, 0.494, -13.141], [4.937, 7.62, -12.694], [1.948, 5.332, -12.811], [3.26, 3.458, -12.758], [6.168, 9.622, -12.034], [5.912, 3.568, -12.058], [3.036, 10.427, -11.699], [4.714, 1.648, -11.806], [3.817, 6.101, -11.185], [5.209, 4.803, -10.927], [6.602, 6.148, -11.088], [6.253, 9.447, -10.19], [3.157, 9.577, -10.11], [4.652, 8.436, -10.164], [1.942, 3.112, -10.11], [7.786, 8.411, -10.008], [3.131, 0.429, -9.55], [7.546, 6.581, -9.466], [6.117, 0.579, -9.416], [4.485, 6.732, -9.331], [4.793, 4.803, -9.073], [6.151, 10.746, -8.898], [1.62, 4.744, -8.853], [3.103, 10.852, -8.807], [3.021, 6.78, -8.157], [6.079, 6.848, -8.206], [1.597, 0.579, -8.125], [4.583, 0.572, -8.052], [6.084, 4.785, -7.522], [2.982, 4.824, -7.394], [4.576, 10.97, -7.414], [7.627, 10.987, -7.389], [3.052, 2.906, -7.337], [6.108, 2.869, -7.335], [4.56, 9.034, -7.284], [7.614, 9.073, -7.206], [1.551, 1.938, -6.82], [4.571, 1.979, -6.815], [3.043, 8.132, -6.773], [6.093, 8.135, -6.79], [6.085, 11.274, -6.289], [4.554, 5.111, -6.362], [3.07, 11.314, -6.266], [1.47, 5.171, -6.296], [3.041, 7.584, -5.061], [1.524, 1.506, -5.072], [6.074, 7.604, -5.069], [4.558, 1.515, -5.072], [6.076, 10.878, -4.484], [4.557, 4.751, -4.484], [3.038, 10.878, -4.484], [1.519, 4.751, -4.484], [3.038, 3.757, -4.196], [4.557, 9.885, -4.196], [6.076, 3.757, -4.196], [7.596, 9.885, -4.196], [3.038, 1.848, -3.866], [4.557, 7.976, -3.866], [6.076, 1.848, -3.866], [7.596, 7.976, -3.866], [6.076, 12.213, -3.178], [4.557, 6.085, -3.178], [3.038, 12.213, -3.178], [1.519, 6.085, -3.178], [3.038, 8.141, -2.462], [1.519, 2.013, -2.462], [6.076, 8.141, -2.462], [4.557, 2.013, -2.462], [3.038, 6.251, -1.775], [1.519, 0.123, -1.775], [6.076, 6.251, -1.775], [4.557, 0.123, -1.775], [3.038, 4.341, -1.445], [4.557, 10.469, -1.445], [6.076, 4.341, -1.445], [7.596, 10.469, -1.445], [3.038, 9.476, -1.156], [1.519, 3.348, -1.156], [6.076, 9.476, -1.156], [4.557, 3.348, -1.156], [3.038, 0.476, -0.616], [4.557, 6.604, -0.616], [6.076, 0.476, -0.616], [7.596, 6.604, -0.616], [3.038, 9.008, 0.616], [1.519, 2.88, 0.616], [6.076, 9.008, 0.616], [4.557, 2.88, 0.616], [3.038, 0.008, 1.156], [4.557, 6.136, 1.156], [6.076, 0.008, 1.156], [7.596, 6.136, 1.156], [3.038, 5.143, 1.445], [4.557, 11.271, 1.445], [6.076, 5.143, 1.445], [7.596, 11.271, 1.445], [3.038, 3.233, 1.775], [4.557, 9.361, 1.775], [6.076, 3.233, 1.775], [7.596, 9.361, 1.775], [3.038, 1.343, 2.462], [4.557, 7.471, 2.462], [6.076, 1.343, 2.462], [7.596, 7.471, 2.462], [3.038, 9.527, 3.178], [1.519, 3.399, 3.178], [6.076, 9.527, 3.178], [4.557, 3.399, 3.178], [3.038, 7.636, 3.866], [1.519, 1.509, 3.866], [6.076, 7.636, 3.866], [4.557, 1.509, 3.866], [3.038, 5.727, 4.196], [4.557, 11.855, 4.196], [6.076, 5.727, 4.196], [7.596, 11.855, 4.196], [3.038, 10.861, 4.484], [1.519, 4.734, 4.484], [6.076, 10.861, 4.484], [4.557, 4.734, 4.484], [3.038, 1.836, 5.085], [4.559, 8.03, 5.036], [6.075, 1.841, 5.072], [7.596, 8.011, 5.041], [3.018, 10.491, 6.3], [1.515, 4.241, 6.254], [6.094, 10.483, 6.302], [4.562, 4.274, 6.275], [4.562, 7.514, 6.764], [6.084, 1.357, 6.818], [7.605, 7.524, 6.783], [3.023, 1.385, 6.848], [3.046, 6.538, 7.111], [6.082, 6.555, 7.143], [4.553, 0.49, 7.354], [1.515, 0.448, 7.337], [6.093, 4.66, 7.373], [3.019, 4.65, 7.373], [4.552, 10.732, 7.419], [7.603, 10.827, 7.523], [6.088, 2.746, 8.128], [3.032, 2.799, 8.139], [7.612, 8.86, 8.098], [4.554, 8.781, 8.134], [6.011, 10.87, 8.885], [1.509, 4.871, 8.764], [4.588, 4.786, 8.845], [3.113, 10.834, 8.906], [4.54, 2.878, 9.376], [6.126, 9.043, 9.365], [3.003, 8.969, 9.451], [1.417, 3.008, 9.508], [2.978, 7.092, 9.854], [6.082, 7.19, 9.933], [4.536, 6.19, 9.995], [2.262, 1.451, 10.284], [4.565, 11.715, 10.459], [1.525, 5.954, 10.355], [7.584, 9.135, 10.829], [4.515, 9.322, 10.877], [5.581, 1.973, 11.463], [7.449, 12.074, 11.712], [4.675, 5.982, 11.887], [6.111, 7.952, 12.152], [2.744, 2.434, 12.101], [2.964, 9.684, 12.524], [4.344, 11.432, 12.858], [6.051, 4.462, 12.7], [2.849, 6.175, 13.085], [7.871, 8.073, 13.51], [2.088, 4.139, 13.501], [6.116, 0.577, 13.962], [6.078, 11.391, 14.171], [5.476, 4.411, 14.862], [0.625, 2.075, 15.562], [4.332, 0.531, 15.398], [6.569, 10.04, 15.848], [7.723, 8.19, 15.751], [1.531, 4.116, 15.654], [4.611, 2.629, 16.047], [4.905, 6.185, 16.038], [4.668, 9.7, 16.916], [1.43, 0.971, 17.289], [7.619, 11.497, 17.23], [5.964, 0.62, 20.435], [5.718, 11.103, 20.149], [2.685, 9.285, 19.827], [6.085, 4.001, 19.006], [3.296, 2.326, 19.573], [5.713, 7.546, 19.362], [2.77, 5.837, 18.648]]}, "structure_relaxed_in_r2scan": {"lattice_angstrom": [[6.077, 0.0, 0.0], [3.038, 12.256, 0.0], [3.467, 4.197, 39.173]], "species": ["Er", "Er", "Er", "Er", "Er", "Er", "Er", "O", "Er", "O", "Er", "O", "Er", "Er", "O", "Er", "O", "Er", "Er", "O", "O", "O", "O", "Er", "O", "Ga", "O", "Ga", "Ga", "O", "Ga", "O", "Ga", "Ga", "Ga", "Ga", "O", "O", "O", "O", "O", "O", "O", "O", "Ga", "Ga", "Ga", "Ga", "O", "O", "O", "O", "Ga", "Ga", "Ga", "Ga", "O", "O", "O", "O", "O", "O", "O", "O", "Ga", "Ga", "Ga", "Ga", "O", "O", "O", "O", "Ga", "Ga", "Ga", "Ga", "O", "O", "O", "O", "O", "O", "O", "O", "Ga", "Ga", "Ga", "Ga", "O", "O", "O", "O", "Ga", "Ga", "Ga", "Ga", "O", "O", "O", "O", "O", "O", "O", "O", "Ga", "Ga", "Ga", "Ga", "O", "O", "O", "O", "Ga", "Ga", "Ga", "Ga", "O", "O", "O", "O", "O", "O", "O", "O", "Ga", "Ga", "Ga", "Ga", "O", "O", "O", "O", "Ga", "Ga", "Ga", "Ga", "O", "O", "O", "O", "O", "O", "O", "O", "Ga", "Ga", "Ga", "Ga", "O", "O", "O", "O", "Ga", "Ga", "Ga", "Ga", "O", "O", "O", "O", "O", "O", "O", "O", "Ga", "Ga", "Ga", "Ga", "O", "O", "Ga", "O", "Er", "Ga", "O", "O", "Ga", "Ga", "O", "Er", "Er", "Er", "O", "Er", "Er", "O", "O", "Er", "Er", "O", "O", "O", "O", "Er", "Er", "Er", "Er", "Er", "Er", "Er", "Er", "Er", "Er", "Er", "Er", "Er", "Er"], "cartesian_positions_angstrom": [[4.629, 5.598, -17.428], [7.591, 9.455, -17.099], [7.702, 6.146, -15.622], [1.727, -0.475, -16.848], [4.12, 1.842, -17.75], [1.017, 3.041, -17.16], [4.586, 8.417, -15.581], [2.552, 1.476, -16.193], [4.905, -0.032, -14.945], [1.303, 4.041, -15.271], [5.244, 4.148, -14.304], [4.193, 8.707, -13.541], [2.002, 2.096, -14.095], [8.125, 9.088, -13.27], [0.431, 0.478, -13.559], [4.856, 10.978, -13.029], [3.461, 0.454, -13.403], [5.164, 7.252, -12.241], [2.083, 4.912, -12.127], [3.594, 3.322, -13.158], [6.302, 9.514, -12.034], [6.584, 3.228, -12.839], [3.147, 10.292, -11.773], [5.04, 1.656, -12.206], [3.648, 6.104, -11.039], [4.312, 3.397, -10.126], [6.664, 6.159, -10.994], [6.314, 9.441, -10.18], [3.224, 9.53, -10.126], [4.742, 8.367, -10.127], [1.533, 2.943, -9.974], [7.826, 8.406, -9.946], [3.173, 0.5, -9.746], [7.562, 6.562, -9.402], [6.123, 0.723, -9.608], [4.505, 6.532, -9.387], [4.571, 4.722, -8.723], [6.167, 10.78, -8.936], [1.533, 4.733, -8.705], [3.116, 10.749, -8.78], [3.044, 6.79, -8.154], [6.043, 6.789, -8.178], [1.528, 0.563, -8.077], [4.578, 0.61, -8.109], [6.104, 4.798, -7.412], [3.012, 4.818, -7.393], [4.558, 11.002, -7.448], [7.634, 10.999, -7.48], [3.041, 2.897, -7.158], [6.088, 2.902, -7.12], [4.572, 9.052, -7.181], [7.588, 9.058, -7.15], [1.527, 1.89, -6.809], [4.562, 1.912, -6.805], [3.04, 8.128, -6.804], [6.077, 8.099, -6.796], [6.094, 11.274, -6.291], [4.558, 5.214, -6.262], [3.039, 11.303, -6.254], [1.518, 5.258, -6.225], [3.042, 7.636, -5.04], [1.524, 1.495, -5.018], [6.075, 7.625, -5.032], [4.555, 1.498, -5.021], [6.076, 10.878, -4.484], [4.557, 4.751, -4.484], [3.038, 10.878, -4.484], [1.519, 4.751, -4.484], [3.038, 3.757, -4.196], [4.557, 9.885, -4.196], [6.076, 3.757, -4.196], [7.596, 9.885, -4.196], [3.038, 1.848, -3.866], [4.557, 7.976, -3.866], [6.076, 1.848, -3.866], [7.596, 7.976, -3.866], [6.076, 12.213, -3.178], [4.557, 6.085, -3.178], [3.038, 12.213, -3.178], [1.519, 6.085, -3.178], [3.038, 8.141, -2.462], [1.519, 2.013, -2.462], [6.076, 8.141, -2.462], [4.557, 2.013, -2.462], [3.038, 6.251, -1.775], [1.519, 0.123, -1.775], [6.076, 6.251, -1.775], [4.557, 0.123, -1.775], [3.038, 4.341, -1.445], [4.557, 10.469, -1.445], [6.076, 4.341, -1.445], [7.596, 10.469, -1.445], [3.038, 9.476, -1.156], [1.519, 3.348, -1.156], [6.076, 9.476, -1.156], [4.557, 3.348, -1.156], [3.038, 0.476, -0.616], [4.557, 6.604, -0.616], [6.076, 0.476, -0.616], [7.596, 6.604, -0.616], [3.038, 9.008, 0.616], [1.519, 2.88, 0.616], [6.076, 9.008, 0.616], [4.557, 2.88, 0.616], [3.038, 0.008, 1.156], [4.557, 6.136, 1.156], [6.076, 0.008, 1.156], [7.596, 6.136, 1.156], [3.038, 5.143, 1.445], [4.557, 11.271, 1.445], [6.076, 5.143, 1.445], [7.596, 11.271, 1.445], [3.038, 3.233, 1.775], [4.557, 9.361, 1.775], [6.076, 3.233, 1.775], [7.596, 9.361, 1.775], [3.038, 1.343, 2.462], [4.557, 7.471, 2.462], [6.076, 1.343, 2.462], [7.596, 7.471, 2.462], [3.038, 9.527, 3.178], [1.519, 3.399, 3.178], [6.076, 9.527, 3.178], [4.557, 3.399, 3.178], [3.038, 7.636, 3.866], [1.519, 1.509, 3.866], [6.076, 7.636, 3.866], [4.557, 1.509, 3.866], [3.038, 5.727, 4.196], [4.557, 11.855, 4.196], [6.076, 5.727, 4.196], [7.596, 11.855, 4.196], [3.038, 10.861, 4.484], [1.519, 4.734, 4.484], [6.076, 10.861, 4.484], [4.557, 4.734, 4.484], [3.038, 1.82, 5.038], [4.557, 8.004, 5.012], [6.074, 1.829, 5.054], [7.594, 7.986, 5.02], [3.023, 10.434, 6.266], [1.5, 4.22, 6.228], [6.095, 10.449, 6.271], [4.566, 4.292, 6.25], [4.549, 7.484, 6.759], [6.092, 1.393, 6.845], [7.595, 7.497, 6.783], [3.031, 1.371, 6.823], [3.033, 6.505, 7.057], [6.072, 6.526, 7.095], [4.568, 0.447, 7.257], [1.516, 0.419, 7.228], [6.079, 4.618, 7.389], [3.008, 4.589, 7.397], [4.548, 10.723, 7.41], [7.613, 10.811, 7.512], [6.043, 2.749, 8.15], [3.11, 2.765, 8.015], [7.592, 8.855, 8.061], [4.553, 8.776, 8.091], [5.993, 10.875, 8.841], [1.505, 4.85, 8.738], [4.537, 4.758, 8.842], [3.121, 10.838, 8.874], [4.402, 2.745, 9.398], [6.109, 9.051, 9.356], [2.995, 8.976, 9.429], [1.073, 3.165, 9.774], [2.96, 7.104, 9.812], [6.038, 7.182, 9.89], [4.496, 6.17, 9.979], [1.993, 1.555, 10.17], [4.648, 11.764, 10.449], [1.499, 5.986, 10.324], [7.547, 9.144, 10.754], [4.511, 9.304, 10.823], [5.484, 1.963, 11.627], [7.4, 12.053, 11.699], [4.63, 6.006, 11.865], [6.074, 7.936, 12.079], [2.634, 2.362, 12.087], [2.979, 9.727, 12.426], [4.34, 11.381, 12.825], [6.065, 4.497, 12.576], [2.84, 6.189, 13.149], [7.864, 8.122, 13.295], [2.113, 4.16, 13.195], [6.209, 0.497, 14.068], [6.103, 11.648, 14.098], [5.492, 4.065, 14.711], [0.556, 1.823, 15.938], [4.397, 0.475, 15.477], [6.451, 10.058, 15.581], [7.614, 8.249, 15.457], [1.535, 3.61, 15.238], [4.599, 2.516, 16.208], [5.103, 5.894, 15.803], [4.566, 9.529, 16.48], [1.519, 0.911, 17.586], [7.602, 11.26, 17.045], [5.067, 0.597, 20.079], [5.18, 10.573, 19.967], [2.427, 8.665, 18.979], [6.21, 3.834, 19.093], [3.207, 3.42, 19.647], [5.447, 7.186, 18.85], [2.345, 5.742, 17.598]]}}], "notes_on_the_results": {"notes": ["in cells 1 and 2 one or more of the contact's atoms have at least four O neighbours, as in their oxide, which the mixed layer's thickness can miss; the barrier is that of this reacted interface", "in cells 1 and 2 the two interfaces together hold much more O than the semiconductor's formula gives, as the search could add and remove atoms; a real contact with less O to draw on could have another barrier", "the relaxation of cell 2 stopped before it had settled, so those values aren't a fully relaxed interface's", "at electron barriers under 0.31 eV the Fermi level is inside r²SCAN's own conduction band, whose electrons may hold the barrier up", "in all of its cells the two crystals have mixed, so the interface isn't abrupt: the barrier there is that of the mixed layer found, and not of the contact's own crystal and face, and the interface energy includes the heat of that reaction, as far as this thin cell and short search let it go", "the search could add or remove atoms at the chemical potentials given, as if from a reservoir, and the interface energy includes what that gained; had the two crystals been their only source, with pure elements left over, the same cells would give −4.75 J/m², or less if those elements reacted in turn", "in cells 1 and 2 the thin contact has sheared, changed its structure or lost its order, as most atoms in its middle have left its crystal's sites, and the interface energy includes what that gained", "the learned potential has this contact's own cell up to 4% from r²SCAN's, so its choice of cells, and the strain energy that the interface energy rests on, are less sure", "the valence edge is the highest level on the k-mesh, without spin–orbit coupling, so the gap and the hole barrier may be a little over this method's converged values"]}, "run_times": ["structure search with the learned potential PET-MAD, 3 runs (155 to 214 atoms): 830 to 1,259 s each on 16 vCPUs (AMD EPYC).", "r²SCAN relaxation in our DFT code, 2 runs (155 to 207 atoms): 612 to 1,901 s each on 16 vCPUs (Intel Xeon).", "r²SCAN single point in our DFT code (155 atoms): 724 s on 16 vCPUs (AMD EPYC).", "r²SCAN single point in our DFT code (207 atoms): 165 s on 16 vCPUs (AMD EPYC)."]}